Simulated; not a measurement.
{"material": "amorphous Al₈₄Ta₁₆ oxide", "family": "optical oxide films and glasses", "design": {"base": "Al", "second": "Ta", "second_percent": 16, "third": null, "third_percent": 0, "fourth": null, "fourth_percent": 0}, "nominal_atomic_percent": {"Al": 31.58, "O": 62.41, "Ta": 6.02}, "method": "One cell of this glass, which learned potentials quenched from the melt and DFT then relaxed. One cell's values scatter about the glass's. Springs kept the hot anions from pairing. So fast a quench leaves more disorder than a real glass has, and the composition may really crystallise or unmix. VASP then calculated the cells in r²SCAN+rVV10 at one k-point, without spin. A cell counts as relaxed if no force is over 0.15 eV/Å. A learned potential proposes how the ions follow a strain or a field, and directions in which it slides are pinned. That can leave one cell's modulus a fifth too high. The moduli are Voigt's averages, an upper bound. Neighbours are counted within 1.32 times the cation's usual distance to its three nearest anions, and their means are over the cations. The mean bond length averages each kind of bond's median. The formation energy is from the elements' crystals and molecules, whose runs had their own cutoff and k-meshes, with no correction. The electrons' responses are plain r²SCAN's. The spectrum is of independent electrons on a finer mesh, with the empty bands raised by HSE06's shift. Tauc's line is fitted where α is 30,000 to 200,000 per cm, and no gap is given where it ends well below the cells' lowest transitions. The index is at 633 nm, from ε∞ in a finite field, with that spectrum's dispersion.", "check_against_measurements": {"summary": "Against measurements on dense films and bulk glasses of oxides and oxynitrides, this method's mean error, and its root-mean-square error in a change, were: density 1% low and 5% (45 cases); Young's modulus 18% low and 21% (29 cases); index 1% high and 3% (34 cases); dielectric constant κ 3% low and 37% (76 cases); Tauc gap 13% low and 23% (31 cases, and 1 with no value). Over amorphous materials of all sorts, they were 1% high and 2% for 50 bond lengths, and 1% high and 13% for 53 coordination numbers. No formation energy or thermal conductivity was compared.", "properties": {"density": {"bar": "met", "least_change_taken_as_resolved": "12%"}, "Young's modulus": {"bar": "missed, with an error in a change of 21% (23% among films), against a bar of 11% and 64% for predicting no change", "least_change_taken_as_resolved": "26%"}, "refractive index": {"bar": "missed, with an error in a change of 4.1% among films, against a bar of 3.5% and 19% for predicting no change", "least_change_taken_as_resolved": "7%"}, "dielectric constant κ": {"bar": "missed, with an error in a change of 37% (45% among films), against a bar of 15% and 90% for predicting no change", "least_change_taken_as_resolved": "57%"}, "Tauc gap": {"bar": "missed, with an error in a change of 23%, against a bar of 9% and 39% for predicting no change", "least_change_taken_as_resolved": "26%"}, "mean bond length": {"bar": "missed, with an error in a change of 2.7% among films, against a bar of 2% and 22% for predicting no change", "least_change_taken_as_resolved": "4%"}, "mean coordination number": {"bar": "missed, with an error in a change of 13% (15% among films), against a bar of 10% and 69% for predicting no change", "least_change_taken_as_resolved": "17%"}}}, "atoms_in_the_cell": {"Al": 32, "O": 63, "Ta": 6}, "density_g_per_cm3": 4.566, "youngs_modulus_gpa": 173.93, "mean_coordination": 5.105, "mean_bond_length_angstrom": 1.869, "formation_energy_ev_per_atom": -3.18, "bulk_modulus_gpa": 140.156, "shear_modulus_gpa": 67.25, "failures": [], "structure_from_the_learned_potential": {"cubic_cell_side_angstrom": 10.329, "positions_angstrom": {"Al": [[4.27, 6.317, 9.201], [9.923, 0.954, 2.343], [7.063, 0.748, 0.669], [0.891, 7.653, 5.215], [7.838, 0.468, 4.091], [3.092, 9.761, 6.13], [4.053, 7.381, 4.93], [9.862, 8.426, 9.639], [10.049, 10.252, 5.814], [7.123, 6.435, 8.114], [4.835, 4.744, 6.328], [4.095, 1.11, 0.912], [9.945, 4.92, 9.057], [9.0, 4.144, 2.008], [6.285, 3.006, 2.655], [7.857, 3.134, 9.926], [1.543, 3.117, 2.03], [9.276, 2.696, 6.812], [9.879, 1.445, 9.088], [8.611, 6.505, 0.824], [6.928, 3.187, 5.578], [5.266, 8.966, 7.672], [0.933, 5.856, 0.985], [2.794, 8.772, 9.186], [6.918, 5.855, 3.761], [7.964, 8.771, 2.096], [1.477, 0.462, 0.223], [9.15, 5.605, 5.99], [2.048, 5.126, 6.418], [7.959, 0.163, 7.667], [6.157, 7.767, 0.324], [4.705, 0.388, 3.808]], "O": [[5.445, 1.238, 10.157], [8.608, 4.595, 0.24], [3.625, 9.471, 3.162], [7.536, 4.405, 2.922], [10.134, 1.081, 0.461], [8.762, 5.704, 7.741], [3.039, 3.687, 5.985], [1.37, 1.715, 9.033], [8.214, 0.363, 2.169], [3.519, 9.678, 7.84], [7.269, 6.988, 2.029], [3.152, 9.967, 0.386], [6.075, 4.73, 5.035], [3.486, 4.78, 10.144], [7.524, 2.08, 6.961], [6.871, 7.88, 7.1], [4.881, 8.748, 5.919], [7.276, 2.536, 1.22], [0.885, 7.926, 3.482], [6.146, 0.159, 7.836], [8.287, 8.792, 3.816], [8.598, 3.949, 5.734], [6.454, 3.564, 9.053], [0.616, 5.924, 5.709], [6.941, 2.125, 4.136], [1.447, 4.585, 8.024], [9.82, 5.727, 2.024], [7.995, 10.069, 5.894], [2.097, 2.343, 3.51], [10.218, 6.55, 9.852], [0.859, 4.225, 0.09], [1.522, 0.36, 5.907], [10.134, 8.56, 6.114], [2.581, 2.187, 0.84], [7.406, 6.836, 9.796], [8.076, 6.572, 5.002], [3.586, 5.986, 5.98], [5.433, 5.675, 7.889], [3.497, 6.833, 3.247], [10.13, 2.818, 2.326], [3.854, 2.561, 8.536], [9.657, 0.771, 4.211], [8.716, 9.284, 8.707], [2.141, 7.191, 1.101], [5.38, 3.06, 6.614], [9.67, 0.953, 7.343], [4.875, 6.586, 0.67], [5.761, 7.163, 4.276], [2.532, 8.226, 5.444], [6.607, 9.332, 0.975], [0.567, 2.854, 6.023], [9.397, 3.205, 8.608], [5.131, 8.084, 9.187], [3.813, 0.908, 5.265], [7.952, 1.325, 9.449], [4.952, 1.509, 2.437], [4.945, 4.282, 2.469], [1.095, 9.278, 9.555], [2.042, 4.793, 2.149], [2.794, 7.091, 8.741], [6.219, 9.94, 4.099], [9.238, 8.266, 0.979], [1.126, 10.229, 2.039]], "Ta": [[3.794, 5.574, 1.872], [2.134, 2.14, 5.317], [2.147, 8.624, 2.393], [5.727, 2.076, 8.248], [7.008, 8.374, 5.202], [2.348, 3.399, 9.288]]}}, "structure_relaxed_by_dft": {"cubic_cell_side_angstrom": 10.245, "positions_angstrom": {"Al": [[4.233, 6.06, 9.081], [9.842, 0.9, 2.314], [6.952, 0.757, 0.684], [0.866, 7.642, 5.023], [7.764, 0.469, 4.044], [3.094, 9.755, 6.034], [4.053, 7.43, 4.776], [9.812, 8.332, 9.598], [10.122, 0.058, 5.712], [7.076, 6.335, 8.009], [4.726, 4.712, 6.241], [4.029, 1.085, 0.977], [9.85, 4.841, 9.013], [8.917, 4.071, 1.971], [6.243, 2.981, 2.648], [7.818, 3.095, 9.814], [1.529, 3.13, 2.059], [9.212, 2.705, 6.817], [9.684, 1.056, 9.0], [8.514, 6.45, 0.81], [6.842, 3.147, 5.578], [5.176, 8.844, 7.593], [0.937, 5.825, 1.011], [2.843, 8.463, 9.076], [6.863, 5.764, 3.779], [7.834, 8.708, 2.081], [1.48, 0.383, 0.239], [9.168, 5.537, 5.963], [2.159, 5.609, 6.818], [7.819, 0.211, 7.528], [6.061, 7.662, 0.33], [4.745, 0.456, 3.826]], "O": [[5.35, 1.253, 10.124], [8.496, 4.6, 0.222], [3.623, 9.504, 3.162], [7.486, 4.358, 2.918], [10.015, 0.91, 0.471], [8.703, 5.634, 7.692], [2.977, 3.914, 6.339], [1.277, 1.55, 8.953], [8.104, 0.348, 2.158], [3.421, 9.494, 7.748], [7.142, 6.941, 1.955], [3.149, 9.817, 0.481], [6.013, 4.666, 4.995], [3.397, 4.656, 10.024], [7.421, 2.054, 6.956], [6.777, 7.837, 7.103], [4.862, 8.758, 5.811], [7.262, 2.534, 1.222], [0.96, 7.734, 3.265], [6.047, 0.105, 7.849], [8.299, 8.656, 3.772], [8.522, 3.908, 5.708], [6.353, 3.545, 9.028], [0.675, 6.015, 5.801], [6.84, 2.078, 4.138], [1.234, 4.559, 8.069], [9.717, 5.673, 2.017], [7.755, 10.016, 5.807], [2.195, 2.594, 3.614], [10.145, 6.489, 9.789], [0.83, 4.117, 0.204], [1.602, 0.511, 5.869], [10.059, 8.609, 5.929], [2.503, 2.119, 0.866], [7.354, 6.889, 9.643], [8.039, 6.483, 5.005], [3.646, 6.065, 5.801], [5.41, 5.589, 7.788], [3.569, 6.929, 3.043], [10.054, 2.75, 2.316], [3.735, 2.44, 8.49], [9.562, 0.784, 4.164], [8.893, 9.465, 8.656], [2.268, 7.105, 0.877], [5.289, 3.028, 6.574], [9.553, 0.971, 7.166], [4.961, 6.298, 0.529], [5.755, 7.11, 4.213], [2.498, 8.259, 5.276], [6.492, 9.255, 0.91], [0.576, 2.872, 6.011], [9.281, 3.125, 8.6], [4.8, 7.97, 9.154], [3.88, 1.009, 5.276], [7.796, 1.29, 9.365], [4.942, 1.547, 2.433], [4.899, 4.228, 2.499], [1.182, 9.047, 9.511], [2.027, 4.827, 2.175], [2.749, 6.734, 8.263], [6.207, 9.776, 3.893], [9.128, 8.212, 0.972], [1.152, 10.143, 2.088]], "Ta": [[3.79, 5.497, 1.799], [2.24, 2.355, 5.426], [2.275, 8.555, 2.276], [5.633, 2.048, 8.226], [7.008, 8.296, 5.142], [2.179, 3.259, 9.192]]}}, "run_times": ["melt and quench on the learned potential PET-MAD-S 1.6 (with VASP's single points, to correct its pressure), 6 runs (101 atoms): 4,633 to 6,693 s each on 4 vCPUs (AMD EPYC).", "r²SCAN+rVV10 relaxation in VASP, 6 runs (101 atoms): 295 to 551 s each on 16 vCPUs (AMD EPYC).", "r²SCAN response to a field in VASP, 4 runs (101 atoms): 773 to 1,557 s each on 16 vCPUs (AMD EPYC, Intel Xeon).", "r²SCAN+rVV10 force constants in VASP, 4 runs (101 atoms): 485 to 791 s each on 16 vCPUs (AMD EPYC).", "r²SCAN+rVV10 elastic constants in VASP, 6 runs (101 atoms): 489 to 1,296 s each on 16 vCPUs (AMD EPYC, Intel Xeon).", "HSE06 levels in VASP, 4 runs (101 atoms): 134 to 227 s each on 16 vCPUs (AMD EPYC, Intel Xeon).", "r²SCAN optical spectrum in VASP, 4 runs (101 atoms): 430 to 636 s each on 16 vCPUs (AMD EPYC)."]}